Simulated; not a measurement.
{"formula": "NaFeO2", "space_group": "R-3m", "property": "phonon spectrum", "method": {"name": "harmonic phonons by finite displacements in r²SCAN+U", "program": "The DFT code for the forces and phonopy 4.13 for the interpolation, with our own scripts for the force constants and sums", "known_error": "In our tests of r²SCAN on magnetic insulators, mostly with a U, the highest optical frequency at Γ, without any longitudinal shift, was typically 1% from the measured one and at worst 35% (17 crystals), and the entropy, which lacks the spins' part, up to 22% too low (4)."}, "notes": ["The force constants are from frozen waves at 8 distinct wavevectors, on a superlattice that is at least 12 Å across.", "The LO–TO splitting is from Born charges and ε∞ found by perturbation theory with PBEsol+U, on the crystal as relaxed in PBEsol+U, with a U of 3.5 eV on Fe, so the longitudinal modes and the highest frequency are less sure than the rest.", "The optical frequencies at Γ are without the shift of the longitudinal modes.", "The sums over the modes are given whether or not the crystal survives to each temperature, and leave out anharmonicity, thermal expansion and the spins' part.", "An instability between the calculated wavevectors could be missed, as could a weak one to a uniform strain.", "The Debye temperature is that of a Debye spectrum with the same mean frequency, and can lie far from the usual one, which rests on the sound waves.", "The dispersion's lines are in the reciprocal axes of the conventional cell, and run from Γ up to the wave that doubles the primitive cell. A point with * is interpolated, which is least sure for the lowest branches, and can make a real mode imaginary. At ζ = 0 the longitudinal modes have their shift for that direction.", "Wavevectors q are in the reciprocal axes of the conventional cell.", "The remaining notes are on the crystal's structure and ground state.", "In our tests on oxides, the gap in r²SCAN with a U missed measured ones by 0.5 eV on average, and was about as often too wide as too narrow.", "r²SCAN+U can choose the wrong magnetic order, or give one to a crystal that really has none."], "structure": {"cell": {"a": 3.029, "c": 16.04}, "sites": [["Na", "3a", 0, 0, 0], ["Fe", "3b", 0, 0, 0.5], ["O", "6c", 0, 0, 0.2344]], "relaxed_in": "r²SCAN+U (U = 2.5 eV on Fe)", "starting_structure": "a calculated one from the Materials Project"}, "values": {"has_imaginary_modes": false, "highest_frequency_cm-1": 586, "optical_frequencies_at_gamma_cm-1": [176, 176, 299, 299, 302, 356, 356, 469, 550], "highest_longitudinal_frequency_at_gamma_cm-1": 578, "frequencies_at_zone_boundary_cm-1": {"q = (0, 0, 3/2)": [86, 86, 158, 158, 163, 291, 291, 296, 361, 361, 568, 573], "q = (0, 1/2, 1)": [167, 178, 190, 224, 284, 341, 343, 376, 383, 440, 498, 560], "q = (1/2, 0, 1/2)": [180, 186, 186, 245, 283, 324, 351, 376, 402, 449, 484, 555]}, "dispersion_cm-1": {"(ζ, 0, 0)": {"ζ = 0": [0, 0, 0, 176, 179, 299, 302, 356, 356, 469, 550, 578], "ζ = 3/8*": [162, 168, 191, 260, 267, 303, 343, 375, 380, 459, 489, 569], "ζ = 3/4": [138, 138, 178, 217, 241, 290, 324, 368, 380, 469, 507, 560], "ζ = 9/8*": [100, 119, 155, 166, 190, 282, 297, 364, 365, 414, 551, 567], "ζ = 3/2": [167, 178, 190, 224, 284, 341, 343, 376, 383, 440, 498, 560]}, "(ζ, ζ, 0)": {"ζ = 0": [0, 0, 0, 176, 179, 299, 302, 356, 356, 469, 550, 578], "ζ = 1/6*": [136, 156, 200, 234, 255, 276, 337, 374, 382, 463, 505, 570], "ζ = 1/4": [171, 211, 240, 252, 257, 304, 353, 386, 410, 471, 475, 545], "ζ = 1/3*": [172, 231, 240, 251, 294, 300, 379, 383, 401, 474, 479, 532], "ζ = 1/2": [167, 178, 190, 224, 284, 341, 343, 376, 383, 440, 498, 560]}, "(0, 0, ζ)": {"ζ = 0": [0, 0, 0, 176, 176, 299, 299, 353, 356, 356, 550, 565], "ζ = 3/8*": [31, 31, 55, 173, 173, 298, 298, 346, 357, 357, 553, 566], "ζ = 3/4*": [58, 58, 106, 167, 167, 295, 295, 328, 359, 359, 560, 569], "ζ = 9/8*": [79, 79, 146, 161, 161, 293, 293, 307, 360, 360, 565, 572], "ζ = 3/2": [86, 86, 158, 158, 163, 291, 291, 296, 361, 361, 568, 573]}}, "density_of_states": {"bin_width_cm-1": 40, "percent_of_modes": [0, 1, 2, 5, 14, 10, 9, 9, 8, 15, 4, 7, 6, 6, 4]}, "mean_frequency_cm-1": 326, "mean_frequency_by_element_cm-1": {"Na": 233, "Fe": 242, "O": 415}, "debye_temperature_of_the_mean_frequency_K": 626, "widest_gap_cm-1": 0, "zero_point_energy_meV_per_atom": 60.7, "vibrational_free_energy_meV_per_atom": {"50 K": 61, "100 K": 60, "200 K": 52, "298 K": 37, "600 K": -47, "1000 K": -216}, "vibrational_entropy_J_per_K_mol_atoms": {"50 K": 0.5, "100 K": 3.2, "200 K": 11.3, "298 K": 18.6, "600 K": 34.0, "1000 K": 46.3}, "isochoric_heat_capacity_J_per_K_mol_atoms": {"50 K": 1.6, "100 K": 7.2, "200 K": 16.1, "298 K": 20.1, "600 K": 23.5, "1000 K": 24.4}, "isochoric_specific_heat_at_298_K_J_per_g_K": 0.724, "mean_on_site_force_constant_N_per_m": {"Na": 78, "Fe": 233, "O": 172}, "rms_displacement_along_one_axis_at_298_K_Å": {"Na": 0.088, "Fe": 0.065, "O": 0.07}, "rms_displacement_along_one_axis_at_0_K_Å": {"Na": 0.058, "Fe": 0.039, "O": 0.053}, "rms_displacement_by_axis_at_298_K_Å": {"Na": {"c": 0.083, "perpendicular to c": 0.091}, "Fe": {"c": 0.071, "perpendicular to c": 0.062}, "O": {"c": 0.072, "perpendicular to c": 0.07}}}, "measured": ["Measured on NaFeO2 (phase not stated): heat capacity 84.24 J/(mol K) (296.11 K).", "Measured on NaFeO2 (phase not stated): heat capacity 84.24 J/(mol K), or 21.06 J/(K·mol of atoms) (296.11 K).", "Measured on NaFeO2 (phase not stated): heat capacity 84.52 J/(mol K) (298.15 K, 98.6% pure).", "Measured: standard entropy 88 J/(mol K) (trigonal, 298 K)."], "ground_state": {"method": "r²SCAN+U", "program": "dft", "energy_above_hull_meV_per_atom": 0, "magnetic_order": "antiferromagnetic"}, "notes_on_the_results": {"notes": ["The zone's boundary is listed only where a wave doubles the cell. The softest mode there has 75% of its kinetic energy on Fe and 25% on O, and moves the atoms mostly perpendicular to c. Fe moves furthest.", "The spectrum has no gap wider than 6 cm⁻¹.", "The forces are those of its calculated antiferromagnetic order at 0 K."]}, "run_times": {"this_property": ["r²SCAN+U single point (8 atoms, 400 k-points, spin-polarised): 7 s on 4 vCPUs (AMD EPYC).", "r²SCAN+U single point, 33 runs (spin-polarised): from 7 s (8 atoms, 400 k-points) to 43 s (32 atoms, 100 k-points) on 16 vCPUs, summing to 11 min.", "PBEsol+U single point, 2 runs (8 atoms, spin-polarised): 4 s (121 k-points) and 7 s (432 k-points) on 4 vCPUs (Intel Xeon 6975P-C).", "PBEsol+U relaxation (8 atoms, 121 k-points, spin-polarised, 5 steps): 8 s on 4 vCPUs (Intel Xeon Platinum 8488C).", "PBEsol+U single point with band energies, 3 runs (8 atoms, 432 k-points, spin-polarised): from 6 s (bands at 11 k-points) to 22 s (bands at 89 k-points) on 4 vCPUs (Intel Xeon), summing to 42 s.", "PBEsol+U DFPT permittivity and Born charges with their ground state (8 atoms, 289 k-points, further k-points of its own for the field's response, spin-polarised): 1.7 min on 4 vCPUs (Intel Xeon Platinum 8488C).", "phonopy, phonon spectrum and thermal properties from given force constants (4 atoms): 3 s on 4 vCPUs (AMD EPYC).", "phonopy, phonon density of states from given force constants (4 atoms): 2 s on 4 vCPUs (AMD EPYC).", "phonopy, phonon dispersion from given force constants (4 atoms): 1 s on 4 vCPUs (AMD EPYC).", "Together these used 3.1 vCPU-hours."]}}